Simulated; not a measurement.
{"formula": "TaPdAu", "space_group": "Imm2", "property": "optical response and colour of a metal", "method": {"name": "r²SCAN", "program": "dft", "known_error": "In our tests on 21 metals, its reflectance near 633 nm missed the measured one by 4 percentage points in the median, but by 19 to 28 in copper, TiN and AuAl₂, and in an earlier test by 38 in VN."}, "notes": ["The spectrum is that of independent particles, without local fields or spin–orbit coupling. The free electrons' damping isn't calculated, but taken as 0.1 eV. The transitions between bands are smeared by 0.1 eV, and their lifetimes, which would smooth peaks and dips, are left out.", "A reflectance is a flat surface's at normal incidence, and the colour is that of its mirror reflection in daylight. They and ε are means over polarisations. The film is free-standing and has that mean ε, and the sunlight is AM1.5G. The sphere is far smaller than the wavelength, and a value for a range is a mean over photon energy.", "r²SCAN puts the filled d bands of Au too high, so any transitions from them begin too low, in a true metal by some tenths of an eV.", "The lowest plasmon is taken as the first energy at which ε₁ rises through zero with an ε₂ under 2, or under 5 if that zero is sharp. The strongest peak of energy loss can lie far higher. Over 8 eV ε₁ often grazes zero, so the plasmon can be many eV wide, and another zero could have counted. Its energy hasn't been tested against measurement."], "structure": {"cell": {"a": 2.906, "b": 3.963, "c": 8.473}, "sites": [["Ta", "2a", 0, 0, 0], ["Pd", "2a", 0, 0, 0.3367], ["Au", "2a", 0, 0, 0.6678]], "relaxed_in": "r²SCAN", "starting_structure": "a calculated one from the Alexandria database"}, "values": {"unscreened_plasma_energy_of_free_electrons_eV": 5.09, "least_unscreened_plasma_energy_over_polarisations_eV": 3.16, "polarisation_of_plasmon_and_onset": "along a", "lowest_plasmon_eV": 11.81, "interband_onset_eV": null, "reflectance_percent": {"450 nm": 49, "550 nm": 51, "633 nm": 55, "650 nm": 56}, "permittivity_at_633_nm": {"ε1": 2.5, "ε2": 22}, "interband_ε2": {"0.5 eV": 27, "0.75 eV": 19, "1 eV": 17, "1.25 eV": 19, "1.5 eV": 28, "2 eV": 21, "3 eV": 14, "5 eV": 13}, "colour_CIELAB": {"L*": 77, "a*": 1, "b*": 3, "C*": 3}, "sunlight_absorbed_by_an_opaque_piece_percent": 44, "daylight_through_a_10_nm_film_percent": 22, "width_of_hyperbolic_range_eV": 0.0, "absorption_of_a_small_sphere_in_water_um2_per_um3": {"400 to 700 nm": 13, "700 to 1350 nm": 4.3}, "mean_interband_ε2_from_800_to_2500_nm": 21}, "ground_state": {"method": "r²SCAN", "program": "dft", "energy_above_hull_meV_per_atom": 0, "magnetic_order": "none"}, "notes_on_the_results": {"notes": ["The free electrons' plasma energy is 5.09 eV (6.8 along a, 4.7 along b and 3.2 along c). The plasmon is given for light polarised along a, where the crystal conducts best. That polarisation's ε₁ first rises through zero at 1.27 eV, but with an ε₂ of 25 that is too damped to count as a plasmon. The lowest zero that is sharp, or has little loss, is the plasmon at 11.81 eV.", "Up to 8 eV, the mean ε₂ of the transitions between bands has local peaks of 27 at 0.5 eV, 29 at 1.6 eV and 18 at 3.9 eV. For light polarised along a, the ε₂ of the transitions between bands is already over 1 at 0.3 eV, the lowest energy that is looked at, so no onset is given. A clear window, in which it stays under 1 just above the plasmon, is looked for only where the plasmon lies under 5 eV.", "At 633 nm, by axis, ε is −5.9 + 23i along a, 0.09 + 16i along b and 13 + 28i along c. Depending on the polarisation, it reflects 61% along a, 50% along b and 54% along c, a contrast of 12 points by the unrounded values.", "The absorption of a small sphere of it in water has no strong, clear peak between 0.5 and 5 eV, but rises to 41 μm² per μm³ by 5 eV. The sphere's plasmon needs ε₁ near −3.5 and a small ε₂.", "From 1.55 eV to 3.17 eV, ε₁ is negative for one polarisation and positive for another, and that is the widest of several such stretches. But to count as hyperbolic it has to be larger in size than ε₂ in both, and no such range is 0.05 eV wide. Within that stretch it comes nearest at 2.72 eV, where ε is −4.8 + 16i along a, 5.4 + 14i along b and 3.7 + 19i along c."]}, "run_times": {"this_property": ["r²SCAN single point with independent-particle optics (3 atoms, 1,125 k-points, 52 bands, k·p interpolation between the k-points): 34 s on 4 vCPUs (AMD EPYC)."]}}